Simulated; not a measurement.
{"formula": "Ru2HfSi", "space_group": "Fm-3m", "property": "point defect", "of": {"defect": "Ru vacancy"}, "method": {"name": "r²SCAN supercell at one k-point, searched from several starting structures in PBEsol, corrected for its size, and set against HSE06's band edges", "program": "VASP 6.6.1, with our DFT code for the band edges and the permittivity, and pydefect 0.10.1 for the correction"}, "notes": ["Charges from +2 to −2 were calculated, in a supercell of 52 atoms whose images lie 9.7 Å apart. There, at one mean-value k-point, away from Γ, VASP relaxed eleven defect structures with PBEsol, and then, with r²SCAN, the best at each charge that the defect held. A relaxation stops, often at its first step in the second functional, once it is predicted to gain under 4 meV more in the first or 8 meV in the second, and that gain is counted. One that runs out of steps may have up to 50 meV left. The size correction (after Kumagai and Oba) uses a static permittivity of 54. Across a direct gap of only 0.43 eV that permittivity may be too large, and so the correction too small.", "The remaining notes are on the crystal's structure and ground state.", "In an intermetallic compound, boride, carbide or silicide of a transition metal, the gap in r²SCAN can be too wide as well as too narrow."], "caution": "Some of these results are doubtful; see the notes after them.", "structure": {"cell": {"a": 6.146}, "sites": [["Ru", "8c", 0.25, 0.25, 0.25], ["Hf", "4a", 0, 0, 0], ["Si", "4b", 0.5, 0.5, 0.5]], "relaxed_in": "r²SCAN", "starting_structure": "a calculated one from the Open Quantum Materials Database"}, "values": {"host_band_gap_eV": 0.84, "stable_charges": [-1, -2], "further_charges_may_be_stable": true, "transition_levels": [{"charges": "-1/-2", "above_valence_band_eV": null, "below_conduction_band_eV": null}], "formation_energy_with_fermi_level_at_valence_band_top_eV": {"-1": null, "-2": 0.92}, "formation_energy_with_fermi_level_in_mid_gap_eV": 0.08, "growth_for_these_energies": {"favours_the_defect": "most", "chemical_potentials_from_elements_at_0_K_eV": {"Ru": -0.4}, "in_equilibrium_with": ["solid HfRuSi from the Materials Project"]}, "opposite_growth": {"chemical_potentials_from_elements_at_0_K_eV": {"Ru": 0.0}, "in_equilibrium_with": ["elemental Ru"], "adds_to_formation_energy_eV": 0.39}}, "ground_state": {"method": "r²SCAN", "program": "our DFT code", "energy_above_hull_meV_per_atom": 0, "magnetic_order": "none"}, "notes_on_the_results": {"notes": ["Aligned by the mean electrostatic potential, HSE06's valence-band top lies 0.17 eV below r²SCAN's, and its conduction-band bottom 0.32 eV above r²SCAN's, whose gap is 0.35 eV with the supercell's settings. These values leave out spin–orbit coupling, which narrows the ground state's gap by 0.04 eV. Unless it is said below, a deep level stays put while those edges move, so its depth changes by that edge's shift.", "The level (−1/−2) isn't settled: at a charge of −1, its hole might trap itself in so polar a crystal, and no distortion that would trap it was calculated. It isn't known whether the defect can turn positive.", "At a charge of −2, its 4 nearest Hf (at first 2.66 Å away) move about 0.2 Å inwards, its 4 nearest Si (at first 2.66 Å away) move about 0.05 Å outwards, and its 6 nearest Ru (at first 3.07 Å away) move about 0.05 Å outwards.", "These further numbers aren't settled. A state at a charge of −1 isn't counted, since a carrier might trap itself more deeply. If it is counted, then by r²SCAN's own states, at +2, +1, 0, −1 and −2, (0/−1) lies 0.57 eV inside the valence band, and (−1/−2) lies 0.50 eV inside the valence band. A carrier in a wide orbital is counted from its band edge there, and moves with it from r²SCAN to HSE06. The energy of so spread a hole depends on the cell. At its one k-point, the perfect crystal's highest filled level lies 0.84 eV below the valence-band top.", "Whether a charge more positive than −1 is stable isn't known, since that turns on an energy that this method can't give.", "These numbers aren't settled, and are only for information. With the Fermi level at the valence-band top, the formation energy came out at 3.36 eV at a charge of +2, 2.63 eV at +1, 0.91 eV or less at 0 and 0.91 eV or less at −1. A bound isn't a run's energy, but that of the next charge with a weakly bound carrier added.", "With the Fermi level less than 0.38 eV below the conduction-band bottom its energy is below zero, so it would form until it had pushed the Fermi level back."], "on_the_method": {"known_error": "This sort of defect wasn't checked systematically, but donors' levels deeper than 0.1 eV were 0.4 eV from measured ones on average, and anion vacancies' 0.6 eV; formation energies were 0.5 eV off for Schottky and Frenkel pairs, nearly all in halides, and a like calculation of neutral oxygen vacancies was 0.8 eV off."}}, "run_times": {"this_property": ["Our DFT code, r²SCAN single point (4 atoms, 6×6×6 k-mesh): 5 s on 4 vCPUs (Intel Xeon).", "Our DFT code, HSE06 single point (4 atoms, 6×6×6 k-mesh): 8 s on 16 vCPUs (Intel Xeon).", "Our DFT code, r²SCAN single point with band energies (4 atoms, 7×7×7 k-mesh, bands at 4 k-points): 5 s on 4 vCPUs (Intel Xeon).", "Our DFT code, r²SCAN DFPT Γ-point phonons, permittivity and Born charges with their ground state (4 atoms, 9×9×9 k-mesh, 14×14×14 k-mesh for the density and further k-points of its own for the field's response): 35 s on 4 vCPUs (AMD EPYC).", "pydefect, finite-size charge corrections, 12 runs: 1 to 3 s each on 4 vCPUs (AMD EPYC), summing to 23 s.", "Its runs, timed or not, include those on the perfect crystal, and any on an element, but not those behind its hull of competing phases."]}}